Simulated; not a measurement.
{"formula": "BaSrBiF2", "space_group": "I4mm", "property": "plasma frequency and Fermi velocity", "method": {"name": "r²SCAN+rVV10", "program": "The DFT code and BoltzTraP2 26.3.1", "known_error": "In our tests on 28 metals, its plasma frequencies missed the measured ones by 13% in the median and were mostly too high, most of all in the magnets Fe and FeSn, at 1.7 and 2.6 times the measured."}, "notes": ["BoltzTraP2 interpolated the bands from 14850 irreducible k-points. The sums over the Fermi surface are at 300 K, without spin–orbit coupling. The plasma frequency is Drude's, unscreened. All electrons are taken to have one mean free path λ, which isn't calculated. Correlations that make electrons heavier are left out."], "caution": "Some of these results are doubtful; see the notes after them.", "values": {"plasma_frequency_eV": 4.07, "rms_fermi_velocity_1e5_m_per_s": 10.1, "resistivity_times_mean_free_path_1e-16_ohm_m2": 29.7, "lowest_plasma_frequency_eV": 0.14, "highest_plasma_frequency_eV": 4.99, "resistivity_times_mean_free_path_along_best_axis_1e-16_ohm_m2": 19.8, "resistivity_times_mean_free_path_along_worst_axis_1e-16_ohm_m2": null}, "structure": {"cell": {"a": 4.145, "c": 14.808}, "sites": [["Ba", "2a", 0, 0, 0], ["Sr", "2a", 0, 0, 0.3009], ["Bi", "2a", 0, 0, 0.6554], ["F", "4b", 0, 0.5, 0.3918]], "relaxed_in": "r²SCAN+rVV10", "starting_structure": "a calculated one from the Alexandria database"}, "ground_state": {"method": "r²SCAN+rVV10", "program": "dft", "energy_above_hull_meV_per_atom": 40, "magnetic_order": "none"}, "notes_on_the_results": {"notes": ["The plasma frequency is 4.99 eV in the ab plane and 0.14 along c, with a root mean square of 4.07. On their own k-mesh, these sums have 0.16 states per eV and atom at the Fermi level.", "The resistivity times λ is 19.8 × 10⁻¹⁶ Ω m² in the ab plane and 22000 along c, with a harmonic mean of 29.7. A product of over 999 isn't given as a value, since it is only rough, and the k-mesh's noise can make it far too low.", "These figures aren't quite converged: between the two densest k-meshes that were used, the lowest, the middle and the highest plasma frequency differ by 0.09, 0.01 and 0.01 eV.", "A plasma frequency under 0.2 eV may be mostly the k-mesh's noise."]}, "run_times": {"this_property": ["r²SCAN+rVV10 single point with band energies, 2 runs (5 atoms, 400 k-points): 16 s (bands at 65 k-points) and 23 s (bands at 161 k-points) on 4 vCPUs (Intel Xeon).", "r²SCAN+rVV10 single point with band energies, 15 runs (5 atoms, 400 k-points): from 7 s (bands at 320 k-points) to 62 s (bands at 3,713 k-points) on 16 vCPUs, summing to 6.6 min.", "BoltzTraP2, band interpolation and Boltzmann transport, 5 runs (5 atoms, 2 bands): from 5 s (161 irreducible k-points) to 57 s (2,669 irreducible k-points) on 4 vCPUs (AMD EPYC), summing to 85 s.", "BoltzTraP2, band interpolation and Boltzmann transport, 2 runs (5 atoms, 2 bands): 4.6 min (7,322 irreducible k-points) and 21 min (14,850 irreducible k-points) on 32 vCPUs.", "Together these used 15 vCPU-hours."]}}